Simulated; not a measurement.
{"subject": "A step of wet etching: the Ga–P bond of Ga(OH)₂(H₂O)–PH₂, attacked in water by H₂O₂ with H₃O⁺, as an oxidant, with 3 further water molecules", "context": "The cluster is a free molecule that stands for one site of GaP, with no lattice to hold it. A metal starts with at most four neighbours here, fewer than it has in many solids, and so may react far more easily than its film. Its levels include its uptake of water, which is taken to be fast, so they aren't like for like with a nonmetal's. It can take up only the case's own few waters, which it shares with any second metal, so it may still have too few. The etchant is met in acid peroxide baths. Clusters and etchants are crossed systematically, so this needn't be a workable etch, and one step's rate isn't a film's etch rate.", "cluster_smiles": "[OH][Ga:1]([OH])(<-[OH2])[PH2:2]", "etchant_smiles": "[OH:3][OH:4].[OH3+]", "numbered_atoms": "1 is the centre, 2 leaves it, and 3 or an atom like it attacks, and parts from 4. Protons on N, O, S and halogens are free to move, so the names are of the starting forms.", "total_charge": 1, "method": {"search": "A learned potential (OrbMol-v2), with a correction for the solvent that we fitted to DFT, searched at random for the complexes, intermediates and saddles, with protons passing directly or by way of the other molecules. It kept only paths on which the named etchant breaks the named bond, though a water may bind the centre too, and which leave the cluster's other bonds whole. So an attack by another of the molecules, on another bond or on a capping group may be faster. Most of that search ran on a quicker network that we taught to copy the potential, which then refined the lowest. A second search tried more of the waters on each metal, and other ways of sharing them and their protons, at the minima and saddles of the likelier paths, and a third did so again at those that then seemed to decide the barrier. DFT converged those that seemed clearly lower, and ωB97M-V chose among them. B3LYP-D4 binds each of a metal's ligands about 10 kJ/mol more weakly than ωB97M-V. That, and its liking for H₃O⁺, were then allowed for in choosing those forms, the paths and the side wells. A further search sought only a 1,2-shift, in which the oxidant's O binds one end of the bond, and the other end moves on to it as the oxidant splits. All structures are closed shells, so no path by way of radicals, or of the solid's own electrons and holes, was searched.", "structures_and_vibrations": "B3LYP-D4 in PySCF, in a C-PCM continuum of water with SMD's radii (but at least 2 Å for metals), then converged the lowest candidates, followed each saddle downhill to both its ends by relaxations in short steps, and gave the vibrations, by differences of its forces. Its basis is def2-SVP on H to F, and def2-TZVP on heavier atoms without the main groups' f functions, with diffuse functions on N, chalcogens and halogens. Every structure, vibration and energy here is from DFT or beyond. ", "energies": "Final energies are single points by PySCF, in the def2-TZVPD basis with density fitting, in SMD's continuum of water at 25 °C, with SMD18's radii for Br and I and at least 2 Å for each metal. Elements past Kr have def2's scalar-relativistic core potentials, and there is no other relativity, no spin–orbit coupling and no counterpoise correction. The second continuum is C-PCM, with 1.2 times the van der Waals radii (1.32 Å for H, and at least 2.4 Å for metals) and no surface tensions. The values in a vacuum are on the same structures. There most ions with two or more negative charges don't bind their last electrons, which only the basis holds in. CCSD(T) is a composite estimate of its basis limit in a vacuum, with ωB97M-V's solvation energy added: Hartree–Fock in quadruple zeta, MP2's correlation extrapolated from triple and quadruple zeta (both by PySCF), and Psi4's DLPNO-CCSD(T) less its local MP2 in triple zeta, with its normal cut-offs, but for a tight one on pairs and looser ones on triples. The bases are jun-cc-pV(n+d)Z for H, B to F and Al to Cl, cc-pwCVnZ for the d block, and aug-cc-pwCVnZ less its highest diffuse shell for the heavier p block, with core potentials from Cu on. The d block's outer cores and the heavier p block's d shells are correlated, and other cores are frozen. On 14 small reactions of ours, the local approximation was 0.014 eV (0.6% of their mean size) from canonical CCSD(T) on average, and at most 0.04 eV (3%), and bound every complex a little too weakly.", "charges_and_bond_orders": "Charges, Wiberg's bond orders (both in intrinsic atomic orbitals) and frontier levels are ωB97M-V's in SMD. Atoms are numbered by their lines in that point's own structure, and angles are in degrees.", "free_energies": "A free energy adds to each method's energy the zero-point and thermal terms of a rigid rotor and harmonic oscillator, with Grimme's free-rotor entropy for soft modes, at 1 mol/L. Each state is the lowest arrangement that was found for it, with no symmetry number or entropy of conformers, so values are for one bond. Changes of conformer and of hydrogen bonds, the moves of protons away from an intermediate's centre or within the reactants' and products' complexes, and a metal's uptake of water are all taken to be fast.", "barriers_and_rates": "The barrier is the largest rise in free energy along the path, from the separate reactants, their complex, or any intermediate that is reached before that rise's top. B3LYP-D4, with estimated thermal terms, judges which minima off the path are so reached. But where such a minimum seemed deep enough to raise the barrier, and its way in lay within about 30 kJ/mol of that top, ωB97M-V at 25 °C settles it for all methods. Every method's barrier is along the path that is lowest by ωB97M-V, which needn't be its own lowest. Rates are Eyring's, with no tunnelling or recrossing. The continuum is that of pure water at 25 °C at every temperature, which is a rough stand-in for a hot or concentrated bath, and its own entropy is counted in the energy. Bringing molecules together costs a gas's entropy here, so a barrier from the separate reactants probably grows too fast with temperature, by roughly 15 kJ/mol in 100 K, and these rates give no reliable activation energy."}, "known_errors": "These calculations missed their check against measurements, in every method. On 31 measured rates of molecules in water, ωB97M-V's barriers are 13 kJ/mol (17%) off on average, which is over a hundredfold in rate. It orders 49 of 53 clearly different pairs of molecules' rates rightly, but its differences are about as far off as the measured ones are large. Against 19 etch rates of Si, Ge and their compounds, each taken as one site's barrier, it's 27 kJ/mol (30%) off, and orders only 16 of 21 clear pairs rightly, so it doesn't predict selectivities. Its 22 activation energies are 30 kJ/mol (51%) too low on average. No molecule tested an oxidation, fluoride's attack on Si, or any bond of Si or Ge but Si–O, and nothing tested HfO₂, ZrO₂, a low-k film or any III–V compound but AlN. For metals, ωB97M-V's barriers are 15 kJ/mol (29%) too low on average for eight exchanges on dissolved Al and Ga. Against nine etch rates of metals' oxides they are 44 (54%) too low, and order only 8 of 14 clear pairs rightly. In our oxidations by peroxides, ωB97M-V is on average 14 kJ/mol (about 12% of the barrier) above CCSD(T) at 100 highest saddles whose O–O is over 1.7 Å, by up to 49, but on average level with it at 292 shorter ones. So a barrier with a long O–O is probably too high, and its choice between two mechanisms with unlike O–O lengths is unreliable. The products' complex is the lowest oxidised form that was found, which may lie further steps beyond the last saddle. In our own tests, three new searches in place of the one, with an earlier and less thorough way of following them up, moved 102 barriers by 4 kJ/mol (6%) on average, 13 of them by over 10, and by at most 26. Converging and vibrating the structures again in a triple-zeta basis on every atom moved 21 smaller cases' barriers by 1.2 kJ/mol (1.4%) on average, and by at most 4. The forces leave out the grid's response. Adding it, on a finer grid, moved 34 structures' free energies by 0.3 kJ/mol on average (0.4% of a typical barrier), and by at most 3.", "separate_reactants": {"about": "The zero of every level is the cluster alone at 1 mol/L, and the etchant together with its waters at 1 mol/L, each in the continuum. That leaves out the coming together of H₂O₂ and H₃O⁺ from a dilute bath, whose free energy is +17 kJ/mol by ωB97M-V at 1 mol/L, from three waters round each. Its metal has taken up no more water there, so the other levels include any that it then binds. The etchant's waters are arranged as in a further search, for forms with fewer hydrogen bonds, whose softer vibrations lower the free energy. ", "cluster": {"centre": "Ga2", "centre's_charge": 1.12, "centre's_neighbours": [{"atoms": "Ga2–P5", "group": "PH₂, which leaves", "length_ang": 2.334, "bond_order": 0.93, "charge": -0.23}, {"atoms": "Ga2–O1", "group": "OH", "length_ang": 1.851, "bond_order": 0.69, "charge": -0.94, "hydrogen_bonds_accepted": 0, "angle_from_the_leaving_atom": 122}, {"atoms": "Ga2–O3", "group": "OH", "length_ang": 1.849, "bond_order": 0.69, "charge": -0.94, "hydrogen_bonds_accepted": 0, "angle_from_the_leaving_atom": 123}, {"atoms": "Ga2–O4", "group": "OH₂", "length_ang": 2.085, "bond_order": 0.33, "charge": -0.68, "hydrogen_bonds_accepted": 0, "angle_from_the_leaving_atom": 106}], "highest_filled_eV": -9.185, "lowest_empty_eV": 0.52}, "etchant_with_its_waters": {"molecules": "H₂O₂ + H₃O⁺ + 3 H₂O", "highest_filled_eV": -10.837, "imaginary_modes_counted_as_real_per_cm": ["13i"]}}, "mechanism": "oxidation in several steps", "lowest_path_found": [{"point": "the reactants' complex", "molecules": "GaH₇PO₃⁺ + H₂O₂ + 4 H₂O", "free_energy_at_25_C_kJ_per_mol": {"ωB97M-V": -26.3, "PBE0-D3(BJ)": -36.6, "r²SCAN-D4": -36.7, "LC-ωPBE-D3(BJ)": -24.8, "ωB97M-V in C-PCM": -35.6}, "energy_without_thermal_terms_by_ωB97M-V_kJ_per_mol": -103.4, "centre": "Ga2", "centre's_charge": 1.15, "centre's_neighbours": [{"atoms": "Ga2–P5", "group": "PH₂, which leaves", "length_ang": 2.317, "bond_order": 1.0, "charge": -0.17}, {"atoms": "Ga2–O1", "group": "OH", "length_ang": 1.864, "bond_order": 0.63, "charge": -0.83, "hydrogen_bonds_accepted": 2, "angle_from_the_leaving_atom": 123}, {"atoms": "Ga2–O3", "group": "OH₂", "length_ang": 1.949, "bond_order": 0.47, "charge": -0.72, "hydrogen_bonds_accepted": 0, "angle_from_the_leaving_atom": 118}, {"atoms": "Ga2–O4", "group": "OH₂", "length_ang": 1.969, "bond_order": 0.45, "charge": -0.69, "hydrogen_bonds_accepted": 0, "angle_from_the_leaving_atom": 110}]}, {"point": "saddle 1", "what": "Between the two ends of its descents, H20 moves from O1 to O8, H25 moves from O10 to P5 and H26 moves from O8 to O10.", "unstable_mode_per_cm": "1127i", "that_mode_mostly_changes": ["O10–H25", "P5–H25"], "free_energy_at_25_C_kJ_per_mol": {"ωB97M-V": 36.2, "PBE0-D3(BJ)": 12.9, "r²SCAN-D4": 8.2, "LC-ωPBE-D3(BJ)": 22.0, "ωB97M-V in C-PCM": 25.3}, "energy_without_thermal_terms_by_ωB97M-V_kJ_per_mol": -27.8, "centre": "Ga2", "centre's_charge": 1.18, "centre's_neighbours": [{"atoms": "Ga2–P5", "group": "PH₃, which leaves", "length_ang": 2.343, "bond_order": 0.83, "charge": 0.05}, {"atoms": "Ga2–O1", "group": "OH", "length_ang": 1.871, "bond_order": 0.61, "charge": -0.84, "hydrogen_bonds_accepted": 2, "angle_from_the_leaving_atom": 112}, {"atoms": "Ga2–O3", "group": "OH", "length_ang": 1.849, "bond_order": 0.68, "charge": -0.87, "hydrogen_bonds_accepted": 1, "angle_from_the_leaving_atom": 124}, {"atoms": "Ga2–O4", "group": "OH₂", "length_ang": 1.952, "bond_order": 0.46, "charge": -0.71, "hydrogen_bonds_accepted": 0, "angle_from_the_leaving_atom": 106}], "other_changing_bonds": [{"atoms": "P5–H25", "length_ang": 1.657, "bond_order": 0.58}, {"atoms": "O10–H25", "length_ang": 1.289, "bond_order": 0.35}]}, {"point": "intermediate 1", "what": "an intermediate with the bond whole, and no new group other than water on the metal", "molecules": "GaH₉PO₄⁺ + H₂O₂ + 3 H₂O", "free_energy_at_25_C_kJ_per_mol": {"ωB97M-V": -10.6, "PBE0-D3(BJ)": -13.3, "r²SCAN-D4": -24.3, "LC-ωPBE-D3(BJ)": -18.8, "ωB97M-V in C-PCM": -27.8}, "energy_without_thermal_terms_by_ωB97M-V_kJ_per_mol": -82.2, "centre": "Ga2", "centre's_charge": 1.18, "centre's_neighbours": [{"atoms": "Ga2–P5", "group": "PH₃, which leaves", "length_ang": 2.429, "bond_order": 0.67, "charge": 0.32}, {"atoms": "Ga2–O1", "group": "OH", "length_ang": 1.857, "bond_order": 0.65, "charge": -0.87, "hydrogen_bonds_accepted": 1, "angle_from_the_leaving_atom": 118}, {"atoms": "Ga2–O3", "group": "OH₂", "length_ang": 2.114, "bond_order": 0.34, "charge": -0.71, "hydrogen_bonds_accepted": 0, "angle_from_the_leaving_atom": 87}, {"atoms": "Ga2–O4", "group": "OH", "length_ang": 1.856, "bond_order": 0.65, "charge": -0.87, "hydrogen_bonds_accepted": 1, "angle_from_the_leaving_atom": 117}, {"atoms": "Ga2–O8", "group": "OH₂", "length_ang": 2.069, "bond_order": 0.36, "charge": -0.7, "hydrogen_bonds_accepted": 0, "angle_from_the_leaving_atom": 91}]}, {"point": "saddle 2", "what": "Between the two ends of its descents, Ga2–O7 forms, H20 moves from O7 to O8 and H22 moves from O8 to O1.", "unstable_mode_per_cm": "411i", "that_mode_mostly_changes": ["O7–H20", "O8–H20", "O1–H22"], "free_energy_at_25_C_kJ_per_mol": {"ωB97M-V": 27.8, "PBE0-D3(BJ)": 23.1, "r²SCAN-D4": 7.2, "LC-ωPBE-D3(BJ)": 20.7, "ωB97M-V in C-PCM": 10.3}, "energy_without_thermal_terms_by_ωB97M-V_kJ_per_mol": -24.2, "centre": "Ga2", "centre's_charge": 1.21, "centre's_neighbours": [{"atoms": "Ga2–P5", "group": "PH₃, which leaves", "length_ang": 2.61, "bond_order": 0.5, "charge": 0.26}, {"atoms": "Ga2–O1", "group": "OH", "length_ang": 1.877, "bond_order": 0.6, "charge": -0.86, "hydrogen_bonds_accepted": 1, "angle_from_the_leaving_atom": 93}, {"atoms": "Ga2–O3", "group": "OH", "length_ang": 1.84, "bond_order": 0.72, "charge": -0.93, "hydrogen_bonds_accepted": 0, "angle_from_the_leaving_atom": 86}, {"atoms": "Ga2–O4", "group": "OH₂", "length_ang": 1.958, "bond_order": 0.45, "charge": -0.72, "hydrogen_bonds_accepted": 0, "angle_from_the_leaving_atom": 87}, {"atoms": "Ga2–O7", "group": "O(O)", "length_ang": 2.093, "bond_order": 0.37, "charge": -0.45, "hydrogen_bonds_accepted": 2, "angle_from_the_leaving_atom": 176}], "other_changing_bonds": [{"atoms": "O1–H22", "length_ang": 1.434, "bond_order": 0.24}, {"atoms": "O7–H20", "length_ang": 1.317, "bond_order": 0.32}, {"atoms": "O8–H20", "length_ang": 1.126, "bond_order": 0.51}, {"atoms": "O8–H22", "length_ang": 1.068, "bond_order": 0.58}]}, {"point": "intermediate 2", "what": "an intermediate with the bond whole, and a new group other than water on the metal", "molecules": "GaH₁₁PO₆⁺ + 3 H₂O", "free_energy_at_25_C_kJ_per_mol": {"ωB97M-V": -17.3, "PBE0-D3(BJ)": -7.1, "r²SCAN-D4": -27.7, "LC-ωPBE-D3(BJ)": -13.6, "ωB97M-V in C-PCM": -39.1}, "energy_without_thermal_terms_by_ωB97M-V_kJ_per_mol": -84.1, "centre": "Ga2", "centre's_charge": 1.16, "centre's_neighbours": [{"atoms": "Ga2–P5", "group": "PH₃, which leaves", "length_ang": 2.568, "bond_order": 0.51, "charge": 0.27}, {"atoms": "Ga2–O1", "group": "OH₂", "length_ang": 2.064, "bond_order": 0.36, "charge": -0.7, "hydrogen_bonds_accepted": 0, "angle_from_the_leaving_atom": 89}, {"atoms": "Ga2–O3", "group": "OH", "length_ang": 1.892, "bond_order": 0.59, "charge": -0.9, "hydrogen_bonds_accepted": 1, "angle_from_the_leaving_atom": 91}, {"atoms": "Ga2–O4", "group": "OH₂", "length_ang": 2.037, "bond_order": 0.38, "charge": -0.71, "hydrogen_bonds_accepted": 0, "angle_from_the_leaving_atom": 173}, {"atoms": "Ga2–O7", "group": "O(O)", "length_ang": 1.937, "bond_order": 0.56, "charge": -0.57, "hydrogen_bonds_accepted": 0, "angle_from_the_leaving_atom": 84}, {"atoms": "Ga2–O9", "group": "OH₂", "length_ang": 2.148, "bond_order": 0.3, "charge": -0.68, "hydrogen_bonds_accepted": 0, "angle_from_the_leaving_atom": 90}]}, {"point": "saddle 3", "what": "Between the two ends of its descents, P5–O7 forms, Ga2–P5 breaks, O6–O7 breaks and H14 moves from O4 to O6.", "unstable_mode_per_cm": "566i", "that_mode_mostly_changes": ["O6–O7", "P5–O7"], "free_energy_at_25_C_kJ_per_mol": {"ωB97M-V": 73.7, "PBE0-D3(BJ)": 51.7, "r²SCAN-D4": 8.7, "LC-ωPBE-D3(BJ)": 92.4, "ωB97M-V in C-PCM": 58.4}, "energy_without_thermal_terms_by_ωB97M-V_kJ_per_mol": 9.1, "centre": "Ga2", "centre's_charge": 1.34, "centre's_neighbours": [{"atoms": "Ga2–P5", "group": "PH₃(O), which leaves", "length_ang": 2.866, "bond_order": 0.23, "charge": 0.4}, {"atoms": "Ga2–O1", "group": "OH₂", "length_ang": 1.928, "bond_order": 0.47, "charge": -0.71, "hydrogen_bonds_accepted": 0, "angle_from_the_leaving_atom": 95}, {"atoms": "Ga2–O3", "group": "OH", "length_ang": 1.825, "bond_order": 0.71, "charge": -0.86, "hydrogen_bonds_accepted": 1, "angle_from_the_leaving_atom": 99}, {"atoms": "Ga2–O4", "group": "OH₂", "length_ang": 1.948, "bond_order": 0.46, "charge": -0.71, "hydrogen_bonds_accepted": 0, "angle_from_the_leaving_atom": 144}, {"atoms": "Ga2–O7", "group": "O(O)(P)", "length_ang": 1.876, "bond_order": 0.59, "charge": -0.56, "hydrogen_bonds_accepted": 0, "angle_from_the_leaving_atom": 49}], "other_changing_bonds": [{"atoms": "P5–O7", "length_ang": 2.153, "bond_order": 0.36}, {"atoms": "O6–O7", "length_ang": 1.755, "bond_order": 0.67}, {"atoms": "O6–H14", "length_ang": 1.646, "bond_order": 0.14}]}, {"point": "the products' complex", "molecules": "GaH₉PO₅⁺ + 4 H₂O", "free_energy_at_25_C_kJ_per_mol": {"ωB97M-V": -387.1, "PBE0-D3(BJ)": -376.5, "r²SCAN-D4": -396.9, "LC-ωPBE-D3(BJ)": -394.5, "ωB97M-V in C-PCM": -409.3}, "energy_without_thermal_terms_by_ωB97M-V_kJ_per_mol": -459.4, "centre": "Ga2", "centre's_charge": 1.34, "centre's_neighbours": [{"atoms": "Ga2–P5", "group": "PH₃(O), which leaves", "length_ang": 3.274, "bond_order": 0, "charge": 1.26}, {"atoms": "Ga2–O1", "group": "OH₂", "length_ang": 1.936, "bond_order": 0.46, "charge": -0.72, "hydrogen_bonds_accepted": 0}, {"atoms": "Ga2–O3", "group": "OH", "length_ang": 1.85, "bond_order": 0.66, "charge": -0.89, "hydrogen_bonds_accepted": 1}, {"atoms": "Ga2–O4", "group": "OH", "length_ang": 1.85, "bond_order": 0.66, "charge": -0.88, "hydrogen_bonds_accepted": 1}, {"atoms": "Ga2–O7", "group": "O(P)", "length_ang": 2.014, "bond_order": 0.41, "charge": -0.94, "hydrogen_bonds_accepted": 0}, {"atoms": "Ga2–O8", "group": "OH₂", "length_ang": 2.134, "bond_order": 0.32, "charge": -0.7, "hydrogen_bonds_accepted": 0}]}], "barrier": {"at_25_C_kJ_per_mol": {"ωB97M-V": 100.1, "PBE0-D3(BJ)": 88.3, "r²SCAN-D4": 45.4, "LC-ωPBE-D3(BJ)": 117.2, "ωB97M-V in C-PCM": 97.4}, "range_over_the_methods_kJ_per_mol": 71.8, "that_range_as_percent_of_ωB97M-V's_barrier": 72, "by_ωB97M-V_it_runs": "from the reactants' complex to saddle 3", "its_parts_by_ωB97M-V_kJ_per_mol": {"energy_in_a_vacuum": 67.8, "the_continuum": 44.7, "zero_point_energy": -12.6, "thermal_enthalpy": 0.0, "minus_T_times_entropy": 0.3}, "the_same_rise_by_the_structures'_B3LYP-D4_kJ_per_mol": 77.4}, "rates": [{"celsius": 25, "barrier_by_ωB97M-V_kJ_per_mol": 100.1, "log10_of_the_rate_per_second_with_1_mol_per_L_of_etchant_with_its_parts_together": {"ωB97M-V": -4.7, "PBE0-D3(BJ)": -2.7, "r²SCAN-D4": 4.8, "LC-ωPBE-D3(BJ)": -7.7, "ωB97M-V in C-PCM": -4.3}}, {"celsius": 80, "barrier_by_ωB97M-V_kJ_per_mol": 99.9, "log10_of_the_rate_per_second_with_1_mol_per_L_of_etchant_with_its_parts_together": {"ωB97M-V": -1.9, "PBE0-D3(BJ)": -0.2, "r²SCAN-D4": 6.2, "LC-ωPBE-D3(BJ)": -4.4, "ωB97M-V in C-PCM": -1.7}}], "other_minima": [{"point": "intermediate 3", "what": "an intermediate with the bond whole, and a new group other than water on the metal", "molecules": "GaH₇PO₄⁺ + 5 H₂O", "free_energy_at_25_C_kJ_per_mol": {"ωB97M-V": -18.0, "PBE0-D3(BJ)": -25.4, "r²SCAN-D4": -28.7, "LC-ωPBE-D3(BJ)": -11.8, "ωB97M-V in C-PCM": -29.2}, "energy_without_thermal_terms_by_ωB97M-V_kJ_per_mol": -94.9, "centre": "Ga2", "centre's_charge": 1.12, "centre's_neighbours": [{"atoms": "Ga2–P5", "group": "PH₂, which leaves", "length_ang": 2.313, "bond_order": 1.02, "charge": -0.16}, {"atoms": "Ga2–O1", "group": "OH₂", "length_ang": 1.956, "bond_order": 0.47, "charge": -0.71, "hydrogen_bonds_accepted": 0, "angle_from_the_leaving_atom": 114}, {"atoms": "Ga2–O3", "group": "OH₂", "length_ang": 1.956, "bond_order": 0.46, "charge": -0.69, "hydrogen_bonds_accepted": 0, "angle_from_the_leaving_atom": 118}, {"atoms": "Ga2–O6", "group": "O(O)", "length_ang": 1.893, "bond_order": 0.58, "charge": -0.52, "hydrogen_bonds_accepted": 1, "angle_from_the_leaving_atom": 121}]}], "net_reaction": {"about": "That bond's reaction with the neutral reagent, between separate molecules in the continuum with no explicit water, each at 1 mol/L but for water, which is pure. The path's own products may differ from these, as by taking up water. Against eight measured equilibria, ωB97M-V's net reactions are 28 kJ/mol (109%) too favourable for the four in which HF replaces a borate's OH, and 6 (47%) off on average for the rest.", "smiles": "OO + [OH][Ga]([OH])(<-[OH2])[PH2] >> O + [OH][Ga]([OH])(<-[OH2])[O]P", "free_energy_at_25_C_kJ_per_mol": {"ωB97M-V": -337.3, "PBE0-D3(BJ)": -322.6, "r²SCAN-D4": -328.5, "LC-ωPBE-D3(BJ)": -336.5, "CCSD(T)": -344.1, "ωB97M-V in C-PCM": -336.1}, "energy_without_thermal_terms_by_ωB97M-V_kJ_per_mol": -351.3}, "other_saddles_or_held_points": {"about": "These are the structures' own B3LYP-D4 energies, with no thermal terms, above the reactants' complex. None is on the paths above.", "list": [{"between": ["an intermediate with the bond whole, and no new group other than water on the metal, after the oxidant has split", "an intermediate with the bond whole, and no new group other than water on the metal, after the oxidant has split"], "is_a_saddle": true, "energy_kJ_per_mol": -311.5, "changing_bonds_ang": ["O–H 1.21", "O–H 1.21"]}, {"between": ["an intermediate with the bond whole, after the oxidant has split", "an intermediate with the bond whole, after the oxidant has split"], "is_a_saddle": true, "energy_kJ_per_mol": -301.2, "changing_bonds_ang": ["O–H 1.29", "O–H 1.48", "O–H 1.14", "O–H 1.04"]}, {"between": ["an intermediate with the bond whole, and no new group other than water on the metal, after the oxidant has split", "an intermediate with the bond whole, after the oxidant has split"], "is_a_saddle": true, "energy_kJ_per_mol": -301.1, "changing_bonds_ang": ["Ga–O 2.45"]}, {"between": ["the products' complex", "an intermediate with the bond whole, after the oxidant has split"], "is_a_saddle": true, "energy_kJ_per_mol": -284.9, "changing_bonds_ang": ["Ga–P 3.02"]}, {"between": ["the reactants' complex", "intermediate 3"], "is_a_saddle": true, "energy_kJ_per_mol": 59.6, "changing_bonds_ang": ["Ga–O 2.19", "O–H 1.21", "O–H 1.23", "O–H 1.21", "O–H 1.19"]}, {"between": ["intermediate 1", "an intermediate with the bond whole, and a new group other than water on the metal"], "is_a_saddle": true, "energy_kJ_per_mol": 62.8, "changing_bonds_ang": ["Ga–O 2.63"]}, {"between": ["intermediate 2", "an intermediate with the bond whole, and a new group other than water on the metal"], "is_a_saddle": true, "energy_kJ_per_mol": 87.3, "changing_bonds_ang": ["Ga–O 2.10", "O–H 1.22", "O–H 1.20"]}, {"between": ["the reactants' complex", "an intermediate with the bond whole, and no new group other than water on the metal, after the oxidant has split"], "is_a_saddle": true, "energy_kJ_per_mol": 92.1, "changing_bonds_ang": ["P–O 2.25", "O–O 1.75"]}, {"between": ["the products' complex", "intermediate 3"], "is_a_saddle": true, "energy_kJ_per_mol": 104.5, "changing_bonds_ang": ["Ga–P 2.42", "P–O 2.65", "O–O 1.74", "O–H 1.02", "O–H 1.55"]}]}, "starts_in_the_search": 11888, "series": ["Ga(OH)₂(H₂O) bound to an element of group V, in which what changes is the group that leaves", "M(OH)₂(H₂O)–PH₂, in which what changes is the element M", "Ga(OH)₂(H₂O)–PH₂ with each etchant"], "structures_ang": {"the separate cluster": ["O -1.151 -0.376 1.801", "Ga -0.416 0.372 0.276", "O -0.012 2.095 0.812", "O 1.518 -0.405 0.326", "P -1.247 -0.120 -1.848", "H -1.547 -1.241 1.620", "H 0.282 2.644 0.070", "H 1.588 -1.322 0.006", "H 1.930 -0.399 1.209", "H -0.044 0.250 -2.509", "H -0.902 -1.498 -1.764"], "the reactants' complex": ["O 1.531 0.944 -0.473", "Ga -0.069 1.467 -1.273", "O -0.889 -0.294 -1.440", "O -1.110 2.186 0.235", "P -0.182 2.907 -3.085", "O 2.271 -1.420 -1.529", "O 1.022 -2.127 -1.399", "O -1.243 0.579 2.250", "O -2.615 -0.908 0.405", "O 1.290 -0.204 1.945", "O 1.038 -2.801 1.150", "H 2.228 1.613 -0.554", "H -0.201 -1.028 -1.451", "H -1.207 1.599 1.064", "H -1.992 2.529 0.010", "H 0.334 1.930 -3.981", "H -1.542 2.585 -3.351", "H 2.055 -0.518 -1.153", "H 1.044 -2.458 -0.446", "H -0.294 0.277 2.305", "H -1.486 0.926 3.122", "H -1.573 -0.545 -0.731", "H -2.217 -0.492 1.205", "H -2.639 -1.860 0.589", "H 1.991 0.078 2.552", "H 1.456 0.269 1.083", "H 1.807 -3.330 1.413", "H 1.191 -1.903 1.538"], "saddle 1": ["O 0.756 1.182 -0.187", "Ga -0.446 0.157 -1.188", "O 0.248 -0.061 -2.888", "O -0.183 -1.620 -0.427", "P -2.670 0.746 -0.747", "O 2.252 -1.834 -2.770", "O 2.235 -2.203 -1.375", "O -0.163 1.092 2.326", "O 3.163 -0.068 -0.128", "O -2.762 1.416 2.109", "O -0.331 -1.633 2.169", "H 2.322 0.460 -0.149", "H -0.427 -0.326 -3.532", "H 0.701 -1.977 -0.735", "H -0.210 -1.670 0.588", "H -3.492 -0.296 -1.214", "H -2.997 1.794 -1.628", "H 1.485 -1.190 -2.851", "H 2.697 -1.429 -0.925", "H 0.242 1.221 1.421", "H 0.382 1.587 2.956", "H -0.215 -0.674 2.377", "H 0.829 2.091 -0.519", "H 3.807 0.453 -0.632", "H -2.843 1.144 0.852", "H -1.767 1.376 2.278", "H 0.416 -2.083 2.594", "H -3.030 2.345 2.226"], "intermediate 1": ["O 0.438 -1.578 -0.201", "Ga -0.593 -0.447 0.852", "O 1.024 -0.265 2.202", "O -0.756 1.387 0.628", "P -1.840 -1.444 2.682", "O 2.189 0.679 -1.827", "O 1.619 -0.550 -2.320", "O -2.213 -0.693 -0.411", "O 3.080 0.499 0.771", "O -1.862 0.361 -2.784", "O -0.045 2.125 -1.802", "H 1.175 -1.956 0.301", "H 1.850 0.027 1.698", "H 2.775 0.527 -0.170", "H -1.411 -0.257 -3.380", "H -1.800 -0.699 3.872", "H -1.374 -2.710 3.076", "H -0.193 1.863 1.257", "H 1.415 1.312 -1.861", "H 1.162 -0.932 -1.506", "H -2.463 -1.623 -0.540", "H -2.082 -0.312 -1.340", "H 3.819 -0.130 0.783", "H -0.331 1.941 -0.856", "H 0.896 0.378 2.918", "H -1.191 1.059 -2.578", "H -3.210 -1.648 2.460", "H -0.075 3.086 -1.925"], "saddle 2": ["O -1.278 -0.660 -0.767", "Ga -0.317 0.933 -0.519", "O -0.650 2.539 -1.354", "O 1.069 0.802 0.858", "P -1.930 1.773 1.353", "O 1.108 1.194 -3.113", "O 1.090 0.339 -1.950", "O 0.103 -1.802 -2.452", "O 3.338 0.248 -0.401", "O -1.935 -1.856 1.682", "O 0.362 -0.794 2.780", "H -1.541 -1.098 0.072", "H -0.146 2.550 -2.186", "H 0.844 0.164 1.617", "H 1.982 0.567 0.515", "H -3.263 1.979 0.946", "H -2.137 1.009 2.518", "H 2.013 1.554 -3.089", "H 0.998 -1.505 2.954", "H 0.699 -0.853 -2.349", "H 0.631 -2.543 -2.109", "H -0.595 -1.512 -1.697", "H 3.694 -0.644 -0.266", "H 2.736 0.176 -1.177", "H -2.033 -2.822 1.671", "H -2.748 -1.525 2.095", "H -1.644 3.030 1.922", "H -0.452 -1.243 2.446"], "intermediate 2": ["O 0.123 -1.136 -0.711", "Ga 0.506 0.293 0.729", "O 1.647 1.198 -0.478", "O -1.147 1.399 0.291", "P 2.461 -1.143 1.573", "O -1.958 -0.516 1.914", "O -0.516 -0.692 2.047", "O -1.814 1.357 -2.271", "O 0.928 1.765 2.236", "O 0.695 0.472 -2.827", "O -2.291 -2.254 -0.209", "H 0.214 -0.778 -1.627", "H 1.685 2.147 -0.287", "H -2.302 -3.217 -0.088", "H -1.429 1.395 -0.674", "H 3.221 -1.744 0.552", "H 2.231 -2.250 2.412", "H -1.847 0.931 0.803", "H 3.475 -0.480 2.291", "H -2.015 2.237 -2.624", "H -0.945 1.106 -2.666", "H -0.767 -1.566 -0.627", "H 1.856 2.050 2.288", "H 0.694 1.461 3.129", "H 1.321 0.360 -3.556", "H 1.195 0.870 -2.055", "H -3.028 -2.061 -0.810", "H -2.191 -1.203 1.244"], "saddle 3": ["O 0.089 -1.251 -0.445", "Ga 0.669 0.152 0.743", "O 2.186 0.954 0.122", "O -0.699 1.515 0.488", "P 1.832 -1.615 2.677", "O -1.283 0.670 2.835", "O 0.172 -0.255 2.506", "O -2.259 0.798 -1.505", "O -0.063 -0.179 -2.824", "O 1.951 1.548 -2.515", "O -2.470 -1.595 -0.087", "H 0.086 -0.940 -1.408", "H 2.990 0.448 0.315", "H -1.181 1.414 1.370", "H -1.348 1.323 -0.259", "H 2.985 -2.246 2.143", "H 1.117 -2.743 3.116", "H -0.910 1.232 3.536", "H 2.361 -1.120 3.880", "H -2.843 1.423 -1.961", "H -1.583 0.506 -2.163", "H -0.876 -1.498 -0.250", "H 0.015 -0.696 -3.641", "H 0.680 0.488 -2.828", "H 1.703 2.482 -2.589", "H 2.085 1.388 -1.545", "H -2.670 -0.749 -0.546", "H -2.735 -1.454 0.835"], "the products' complex": ["O -0.196 -0.888 -0.676", "Ga 0.615 0.681 0.117", "O 2.193 1.133 -0.737", "O -0.311 1.564 1.454", "P 1.159 -1.017 2.863", "O -2.276 0.081 2.531", "O 1.507 -0.517 1.469", "O -0.349 1.917 -1.331", "O -0.588 -0.721 -3.276", "O 1.391 1.196 -3.298", "O -2.056 -1.957 0.782", "H -0.429 -0.851 -1.654", "H 2.943 0.638 -0.376", "H -0.728 2.372 1.121", "H -1.546 0.660 2.176", "H 2.268 -1.623 3.468", "H 0.138 -1.978 2.870", "H -2.022 -0.117 3.445", "H 0.737 -0.007 3.739", "H 0.090 1.818 -2.212", "H -1.288 1.712 -1.467", "H -0.938 -1.335 -0.147", "H 0.153 -0.106 -3.479", "H -0.373 -1.549 -3.734", "H 1.867 1.774 -3.911", "H 1.929 1.143 -2.464", "H -1.726 -2.750 1.231", "H -2.167 -1.273 1.498"], "intermediate 3": ["O 0.360 -1.699 -0.185", "Ga 1.218 -0.722 1.276", "O -0.401 -0.308 2.293", "O -1.055 0.615 -2.668", "P 2.889 -1.919 2.337", "O 1.567 0.961 0.483", "O 2.696 0.820 -0.424", "O -0.438 2.349 -0.591", "O 1.326 -0.575 -2.355", "O -2.152 -1.099 -0.648", "O -2.146 1.069 1.013", "H 0.770 -1.421 -1.061", "H -0.256 0.018 3.197", "H 0.478 -0.123 -2.626", "H -1.570 -0.028 -2.139", "H 2.960 -0.998 3.418", "H 1.959 -2.777 2.985", "H -0.629 -1.527 -0.298", "H 2.282 0.399 -1.220", "H -1.623 1.700 0.446", "H -0.881 1.346 -2.030", "H -0.260 3.301 -0.591", "H 1.688 -1.009 -3.142", "H 0.373 1.904 -0.216", "H -2.849 -1.769 -0.577", "H -2.386 -0.378 -0.017", "H -1.110 0.283 1.847", "H -2.810 1.588 1.492"]}, "run_times": ["search by a learned potential (OrbMol-v2) plus a model of solvation, 3 runs (28 atoms): 458 to 890 s each on 32 vCPUs (AMD EPYC).", "convergence of saddles, with the descents to their ends, by B3LYP-D4 in C-PCM water, in PySCF, 18 runs (28 atoms): 435 to 2,671 s each on 8 vCPUs (AMD EPYC, Intel Xeon).", "relaxation of the lowest candidates by B3LYP-D4 in C-PCM water, in PySCF, 12 runs (28 atoms): 64 to 542 s each on 8 vCPUs (AMD EPYC).", "vibrations by B3LYP-D4 in C-PCM water, in PySCF, 16 runs (28 atoms): 452 to 1,259 s each on 32 vCPUs (AMD EPYC, Intel Xeon).", "def2-TZVPD single points in PySCF, in four functionals in SMD water, and in ωB97M-V also in C-PCM and a vacuum, 26 runs (3 to 28 atoms): 18 to 1,520 s each on 4 vCPUs (AMD EPYC, Intel Xeon).", "search by a learned potential (OrbMol-v2) plus a model of solvation, 6 runs (11 to 28 atoms): 83 to 3,484 s each on 16 vCPUs (AMD EPYC, Intel Xeon).", "relaxation of the lowest candidates by B3LYP-D4 in C-PCM water, in PySCF, 9 runs (3 to 17 atoms): 17 to 216 s each on 4 vCPUs (AMD EPYC).", "vibrations by B3LYP-D4 in C-PCM water, in PySCF, 4 runs (3 to 12 atoms): 7 to 318 s each on 4 vCPUs (AMD EPYC).", "vibrations by B3LYP-D4 in C-PCM water, in PySCF (17 atoms): 222 s on 16 vCPUs (AMD EPYC).", "search by a learned potential (OrbMol-v2) plus a model of solvation, 2 runs (3 to 4 atoms): 10 to 60 s each on 4 vCPUs (AMD EPYC)."]}